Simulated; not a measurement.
{"material": "amorphous Hf₄₉Y₃₃Si₁₈ oxide", "family": "amorphous high-κ oxides", "design": {"base": "Hf", "second": "Si", "second_percent": 18, "third": "Y", "third_percent": 33, "fourth": null, "fourth_percent": 0, "nitrogen": 0}, "nominal_atomic_percent": {"Hf": 17.28, "O": 64.73, "Si": 6.35, "Y": 11.64}, "method": "One cell of this glass, which learned potentials quenched from the melt and DFT then relaxed. One cell's values scatter about the glass's. Springs kept the hot anions from pairing. So fast a quench leaves more disorder than a real glass has, and the composition may really crystallise or unmix. VASP then calculated the cells in r²SCAN+rVV10 at one k-point, without spin. A cell counts as relaxed if no force is over 0.15 eV/Å. A learned potential proposes how the ions follow a strain or a field, and directions in which it slides are pinned. That can leave one cell's modulus a fifth too high. The moduli are Voigt's averages, an upper bound. Neighbours are counted within 1.32 times the cation's usual distance to its three nearest anions, and their means are over the cations. The mean bond length averages each kind of bond's median. The formation energy is from the elements' crystals and molecules, whose runs had their own cutoff and k-meshes, with no correction. The electrons' responses are plain r²SCAN's. The spectrum is of independent electrons on a finer mesh, with the empty bands raised by HSE06's shift. Tauc's line is fitted where α is 30,000 to 200,000 per cm, and no gap is given where it ends well below the cells' lowest transitions. The index is at 633 nm, from ε∞ in a finite field, with that spectrum's dispersion.", "check_against_measurements": {"summary": "Against measurements on dense films and bulk glasses of oxides and oxynitrides, this method's mean error, and its root-mean-square error in a change, were: density 1% low and 5% (45 cases); Young's modulus 18% low and 21% (29 cases); index 1% high and 3% (34 cases); dielectric constant κ 3% low and 37% (76 cases); Tauc gap 13% low and 23% (31 cases, and 1 with no value). Over amorphous materials of all sorts, they were 1% high and 2% for 50 bond lengths, and 1% high and 13% for 53 coordination numbers. No formation energy or thermal conductivity was compared.", "properties": {"density": {"bar": "met", "least_change_taken_as_resolved": "12%"}, "Young's modulus": {"bar": "missed, with an error in a change of 21% (23% among films), against a bar of 11% and 64% for predicting no change", "least_change_taken_as_resolved": "26%"}, "refractive index": {"bar": "missed, with an error in a change of 4.1% among films, against a bar of 3.5% and 19% for predicting no change", "least_change_taken_as_resolved": "7%"}, "dielectric constant κ": {"bar": "missed, with an error in a change of 37% (45% among films), against a bar of 15% and 90% for predicting no change", "least_change_taken_as_resolved": "57%"}, "Tauc gap": {"bar": "missed, with an error in a change of 23%, against a bar of 9% and 39% for predicting no change", "least_change_taken_as_resolved": "26%"}, "mean bond length": {"bar": "missed, with an error in a change of 2.7% among films, against a bar of 2% and 22% for predicting no change", "least_change_taken_as_resolved": "4%"}, "mean coordination number": {"bar": "missed, with an error in a change of 13% (15% among films), against a bar of 10% and 69% for predicting no change", "least_change_taken_as_resolved": "17%"}}}, "atoms_in_the_cell": {"Hf": 17, "O": 64, "Si": 6, "Y": 12}, "density_g_per_cm3": 6.945, "youngs_modulus_gpa": 130.172, "mean_coordination": 6.029, "mean_bond_length_angstrom": 2.135, "formation_energy_ev_per_atom": -3.664, "static_dielectric_constant": 15.68, "refractive_index": 1.969, "tauc_gap_ev": 5.63, "bulk_modulus_gpa": 116.808, "shear_modulus_gpa": 49.523, "electronic_dielectric_constant": 3.775, "hse06_gap_between_levels_at_gamma_ev": 5.247, "failures": [], "structure_from_the_learned_potential": {"cubic_cell_side_angstrom": 10.848, "positions_angstrom": {"Hf": [[0.935, 3.735, 1.755], [4.74, 3.704, 6.368], [3.073, 0.889, 0.88], [9.764, 6.15, 3.199], [4.197, 10.396, 6.83], [9.88, 3.649, 5.511], [0.838, 0.72, 3.403], [9.698, 9.399, 6.545], [9.081, 9.431, 2.927], [8.421, 4.581, 0.141], [1.007, 1.404, 6.562], [1.538, 8.328, 5.091], [4.048, 4.359, 1.241], [4.73, 7.273, 6.559], [1.874, 5.098, 4.581], [8.516, 0.23, 8.916], [5.163, 5.335, 9.24]], "O": [[6.207, 3.984, 7.867], [4.683, 8.234, 1.553], [7.588, 10.822, 10.725], [2.346, 3.69, 0.314], [4.516, 2.354, 1.781], [8.5, 0.206, 6.877], [2.449, 8.399, 3.322], [8.21, 5.419, 2.024], [9.931, 7.865, 2.037], [2.233, 0.658, 5.129], [3.06, 0.032, 2.736], [3.0, 3.485, 5.341], [0.394, 10.574, 7.277], [7.925, 2.723, 1.215], [8.61, 3.846, 9.057], [6.096, 6.604, 7.93], [9.226, 9.189, 8.654], [4.113, 1.565, 9.937], [0.633, 6.803, 4.124], [0.591, 4.868, 6.145], [7.311, 9.052, 1.829], [10.254, 3.833, 0.399], [0.954, 7.721, 10.159], [5.288, 5.44, 5.638], [0.59, 5.949, 1.236], [2.744, 6.529, 5.758], [0.747, 5.221, 9.373], [8.279, 0.57, 2.89], [10.135, 0.986, 9.474], [10.723, 9.593, 4.67], [5.454, 5.207, 2.493], [2.045, 1.879, 8.282], [10.374, 2.05, 2.275], [9.431, 6.353, 10.278], [0.415, 7.959, 6.814], [1.413, 1.217, 10.786], [8.31, 7.537, 3.842], [8.218, 7.86, 6.529], [5.929, 7.939, 4.874], [5.259, 10.697, 0.832], [8.331, 2.858, 3.856], [5.733, 2.817, 4.876], [3.448, 8.912, 5.71], [7.128, 1.765, 8.782], [8.815, 5.274, 4.856], [2.62, 4.745, 2.73], [3.73, 3.885, 8.337], [0.027, 10.213, 2.162], [6.328, 8.574, 10.281], [5.206, 0.158, 4.904], [8.03, 9.709, 4.811], [5.523, 3.862, 10.639], [4.421, 1.654, 7.274], [4.267, 6.132, 0.03], [5.486, 9.102, 7.391], [3.626, 6.814, 8.328], [6.957, 5.914, 10.274], [10.701, 1.786, 4.891], [3.055, 9.948, 8.437], [8.097, 2.951, 6.485], [10.614, 2.794, 7.279], [1.976, 2.147, 2.587], [0.084, 4.355, 3.601], [2.525, 9.73, 0.287]], "Si": [[7.584, 3.148, 8.022], [8.772, 2.074, 2.47], [7.501, 8.17, 5.103], [3.596, 2.247, 8.586], [0.207, 6.278, 10.499], [6.563, 9.754, 0.559]], "Y": [[6.139, 1.827, 0.125], [7.337, 1.061, 5.109], [3.985, 8.441, 10.105], [0.354, 2.941, 9.472], [1.509, 6.306, 7.688], [1.209, 8.319, 1.595], [1.073, 10.312, 9.47], [6.852, 4.624, 4.035], [7.848, 7.435, 8.864], [4.416, 9.262, 3.407], [3.868, 1.797, 3.929], [6.283, 6.87, 1.35]]}}, "structure_relaxed_by_dft": {"cubic_cell_side_angstrom": 10.817, "positions_angstrom": {"Hf": [[0.934, 3.707, 1.747], [4.705, 3.689, 6.351], [3.032, 0.924, 0.879], [9.75, 6.134, 3.162], [4.192, 10.378, 6.792], [9.851, 3.635, 5.482], [0.861, 0.689, 3.397], [9.676, 9.385, 6.527], [9.068, 9.401, 2.916], [8.377, 4.567, 0.143], [1.026, 1.427, 6.539], [1.547, 8.317, 5.08], [4.042, 4.358, 1.234], [4.718, 7.26, 6.525], [1.862, 5.099, 4.563], [8.454, 0.205, 8.907], [5.152, 5.322, 9.196]], "O": [[6.188, 3.984, 7.831], [4.631, 8.207, 1.52], [7.554, 10.779, 10.73], [2.36, 3.631, 0.313], [4.509, 2.352, 1.789], [8.461, 0.205, 6.873], [2.457, 8.379, 3.316], [8.173, 5.416, 2.017], [9.903, 7.841, 1.99], [2.257, 0.624, 5.14], [3.006, 0.026, 2.731], [2.961, 3.46, 5.336], [0.392, 10.565, 7.239], [7.908, 2.716, 1.212], [8.588, 3.839, 9.027], [6.087, 6.591, 7.892], [9.232, 9.16, 8.637], [4.101, 1.537, 9.925], [0.639, 6.798, 4.095], [0.588, 4.871, 6.121], [7.261, 8.994, 1.856], [10.216, 3.841, 0.41], [0.983, 7.687, 10.123], [5.236, 5.428, 5.627], [0.598, 5.923, 1.24], [2.729, 6.53, 5.737], [0.755, 5.19, 9.352], [8.257, 0.556, 2.871], [10.076, 0.978, 9.426], [10.695, 9.587, 4.64], [5.443, 5.186, 2.495], [2.031, 1.873, 8.278], [10.362, 2.03, 2.261], [9.408, 6.336, 10.248], [0.415, 7.951, 6.793], [1.356, 1.222, 10.766], [8.351, 7.529, 3.844], [8.207, 7.831, 6.522], [5.935, 7.883, 4.831], [5.236, 10.679, 0.923], [8.325, 2.848, 3.844], [5.716, 2.811, 4.876], [3.464, 8.883, 5.678], [7.088, 1.76, 8.768], [8.795, 5.267, 4.839], [2.621, 4.728, 2.716], [3.714, 3.874, 8.327], [0.035, 10.176, 2.142], [6.277, 8.563, 10.252], [5.199, 0.158, 4.874], [8.015, 9.684, 4.805], [5.528, 3.846, 10.604], [4.409, 1.651, 7.263], [4.244, 6.101, 0.032], [5.507, 9.098, 7.343], [3.626, 6.78, 8.289], [6.929, 5.905, 10.247], [10.695, 1.786, 4.87], [3.035, 9.908, 8.384], [8.075, 2.934, 6.459], [10.584, 2.805, 7.252], [1.983, 2.145, 2.596], [0.089, 4.339, 3.585], [2.509, 9.731, 0.272]], "Si": [[7.557, 3.134, 7.997], [8.762, 2.058, 2.459], [7.5, 8.14, 5.091], [3.581, 2.237, 8.581], [0.213, 6.251, 10.471], [6.514, 9.718, 0.593]], "Y": [[6.116, 1.815, 0.158], [7.32, 1.057, 5.099], [3.937, 8.401, 10.067], [0.309, 2.926, 9.441], [1.498, 6.281, 7.668], [1.228, 8.301, 1.59], [1.042, 10.274, 9.432], [6.837, 4.619, 4.043], [7.829, 7.421, 8.836], [4.418, 9.256, 3.37], [3.863, 1.803, 3.914], [6.249, 6.849, 1.346]]}}, "run_times": ["melt and quench on the learned potential PET-MAD-S 1.6 (with VASP's single points, to correct its pressure), 6 runs (97 to 102 atoms): 5,655 to 8,116 s each on 4 vCPUs (AMD EPYC, Intel Xeon).", "r²SCAN+rVV10 relaxation in VASP, 6 runs (97 to 102 atoms): 188 to 2,123 s each on 16 vCPUs (AMD EPYC, Intel Xeon).", "r²SCAN response to a field in VASP, 4 runs (99 to 102 atoms): 916 to 2,079 s each on 16 vCPUs (AMD EPYC, Intel Xeon).", "r²SCAN+rVV10 force constants in VASP, 4 runs (99 to 102 atoms): 321 to 759 s each on 16 vCPUs (AMD EPYC).", "r²SCAN+rVV10 elastic constants in VASP, 6 runs (97 to 102 atoms): 712 to 1,337 s each on 16 vCPUs (AMD EPYC, Intel Xeon).", "HSE06 levels in VASP, 4 runs (99 to 102 atoms): 184 to 348 s each on 16 vCPUs (AMD EPYC, Intel Xeon).", "r²SCAN optical spectrum in VASP, 4 runs (99 to 102 atoms): 775 to 1,238 s each on 16 vCPUs (AMD EPYC)."]}